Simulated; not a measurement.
{"material": "Nb₃Au₂ on CdZnTe₂(110)", "family": "metallic compounds on III–V and II–VI semiconductors", "design": {"semiconductor": "CdZnTe2", "face": "(110)", "contact": "Nb3Au2"}, "name": "Nb₃Au₂ on CdZnTe₂(110)", "semiconductor": "CdZnTe2", "semiconductor_face": "(110)", "contact": "Nb3Au2", "contact_structure": "relaxed from COD 1510447", "contact_space_group": "I4/mmm", "spin": "none, so any magnetic order is left out", "terminating_element": null, "segregated_element": null, "method": "Periodic cells of alternating semiconductor and contact, each with two interfaces and its own orientation of the contact, which takes the strain. The learned potential PET-MAD chose each cell's endings and arrangement. Our DFT code then relaxed all but the semiconductor's middle in r²SCAN (PAW, 480 eV). A barrier joins r²SCAN's Fermi level to the bulk's HSE06 band edges through the electrostatic potential in that middle, with spin–orbit coupling in the valence edge. It and the interface energy are means of the cell's two interfaces. The interface energy is against the bulk semiconductor and the strained contact, whose strain energy is the learned potential's, at the chemical potentials given, which are in the middle of any range that is left free, and against the pure element for any added atoms. That with no reservoir has each cell at the potentials that favour it least, of those that the two crystals allow with the difference between the two mixed elements held as given. A relaxation has settled once its forces are under 0.12 eV/Å and the next step promises under 0.03 eV, or once they are under 0.35 eV/Å and two steps have gained under 0.03 eV.", "check_against_measurements": {"summary": "This method failed its comparison with measurements on such contacts. Against 47 published barriers of cleanly laid contacts on III–V crystals, nearly all pure metals and two on an antimony-covered face, it was 0.30 eV off (root mean square), and 0.19 eV too low on average. The difference between two contacts on one crystal was 0.22 eV off, which is worse than the 0.17 eV of predicting none, though the difference between two semiconductors under one metal did beat that. These compounds, the ordered alloys and interface energies are unchecked. So these values are this method's, and aren't known to be a real contact's.", "properties": {}}, "notes": ["with one cell, the barrier is that of the arrangement found, and another search could give a different one", "every interface is clean and at 0 K; the search lets the outer 3 to 4 Å of each crystal mix, which for a reactive metal can take up most or all of the contact, as that may be only 11 Å thick", "the search is short and can miss the lowest arrangement, and the barriers have no image lowering or band bending", "the k-mesh is shifted to leave out the zone's centre, so states at a band's very edge aren't sampled; a negative barrier means that the Fermi level lies in the band, and its size is rough", "VASP supplied the band edges' small steps from the k-mesh to the true extrema, and the spin–orbit shift", "the two mixed elements' chemical potentials differ as the energies of formation of CdTe and ZnTe do, or as nearly as the contact allows", "CdZnTe₂ is an ordered crystal, which stands for the alloy with equal parts", "a parent compound's calculated gap is 0.2 to 0.4 eV too narrow, so this crystal's is probably narrower than the real alloy's", "the comparison with measurements above has no II–VI crystal; in a separate one, electron barriers on ZnS, ZnTe and CdTe were nearly 0.4 eV too low"], "electron_barrier_eV": 0.84, "hole_barrier_eV": 0.64, "hse06_band_gap_eV": 1.48, "interface_energy_J_per_m2": 1.01, "interface_energy_with_no_reservoir_J_per_m2": 1.18, "values_are": "means over the cells", "cells_without_a_result": 0, "barrier_standard_error_eV": 0.14, "barrier_standard_error_is": "from the 0.14 eV by which such a contact's cells usually scatter", "chemical_potentials_against_the_elements_eV": {"Cd": -0.56, "Zn": -0.56, "Te": -0.56, "Nb": -0.16, "Au": -0.24}, "cells": [{"contact_face": "(001)", "contact_strains_percent": [-1.5, -6.3], "area_angstrom2": 85.5, "formula": "Au35Cd21Nb48Te42Zn19", "electron_barrier_eV": 0.84, "hole_barrier_eV": 0.64, "interface_energy_J_per_m2": 1.01, "rough_electron_barriers_at_the_semiconductors_upper_and_lower_faces_from_the_field_in_its_middle_eV": [0.9, 0.78], "k_mesh": [4, 2, 1], "largest_force_eV_per_angstrom": 0.036, "relaxation_settled": true, "thickest_mixed_layer_angstrom": 0.0, "contact_atoms": 83, "contact_atoms_over_3.6_angstrom_from_the_semiconductors": 60, "structure_from_the_learned_potential": {"lattice_angstrom": [[0.0, 6.376, 0.0], [-13.403, 0.0, 0.0], [6.133, -0.171, 47.919]], "species": ["Nb", "Nb", "Nb", "Nb", "Nb", "Nb", "Nb", "Nb", "Au", "Au", "Au", "Au", "Au", "Au", "Au", "Au", "Au", "Au", "Au", "Cd", "Cd", "Cd", "Te", "Te", "Te", "Te", "Te", "Te", "Zn", "Zn", "Zn", "Cd", "Cd", "Cd", "Te", "Te", "Te", "Zn", "Te", "Zn", "Te", "Zn", "Te", "Te", "Cd", "Te", "Cd", "Te", "Cd", "Zn", "Te", "Zn", "Te", "Zn", "Te", "Te", "Cd", "Te", "Cd", "Te", "Cd", "Zn", "Te", "Zn", "Te", "Zn", "Te", "Te", "Cd", "Te", "Cd", "Te", "Cd", "Zn", "Te", "Zn", "Te", "Zn", "Te", "Te", "Cd", "Te", "Cd", "Te", "Cd", "Zn", "Te", "Te", "Te", "Zn", "Zn", "Cd", "Cd", "Cd", "Te", "Te", "Te", "Te", "Te", "Te", "Zn", "Au", "Au", "Au", "Au", "Au", "Au", "Au", "Au", "Nb", "Nb", "Nb", "Nb", "Nb", "Nb", "Nb", "Nb", "Nb", "Nb", "Nb", "Nb", "Nb", "Nb", "Nb", "Nb", "Nb", "Nb", "Nb", "Nb", "Nb", "Nb", "Nb", "Nb", "Au", "Au", "Au", "Au", "Au", "Au", "Au", "Au", "Au", "Au", "Au", "Au", "Au", "Au", "Au", "Au", "Nb", "Nb", "Nb", "Nb", "Nb", "Nb", "Nb", "Nb", "Nb", "Nb", "Nb", "Nb", "Nb", "Nb", "Nb", "Nb"], "cartesian_positions_angstrom": [[-6.688, 0.396, -18.98], [-13.41, 3.561, -18.976], [-10.006, 3.578, -18.944], [-3.39, 3.579, -18.982], [-6.691, 3.58, -18.969], [-13.411, 0.394, -18.923], [-10.025, 0.396, -18.882], [-3.369, 0.396, -18.915], [-11.716, 5.055, -17.329], [-1.705, 5.053, -17.34], [-11.708, 2.1, -17.314], [-1.71, 2.102, -17.32], [-8.23, 2.019, -17.266], [-5.146, 2.022, -17.276], [-5.112, 5.151, -17.275], [-8.259, 5.155, -17.265], [-13.416, 0.475, -15.866], [-3.311, 0.493, -15.789], [-10.09, 0.498, -15.792], [-6.689, 3.002, -15.108], [-2.241, 2.974, -14.731], [-11.167, 2.973, -14.732], [-8.951, 4.784, -14.334], [-4.449, 4.79, -14.325], [-13.405, 4.716, -14.205], [-6.701, 1.541, -12.526], [-2.236, 1.438, -12.299], [-11.17, 1.437, -12.302], [-8.887, 0.053, -12.193], [-4.515, 0.054, -12.181], [-13.404, 6.363, -12.107], [-6.7, 3.147, -10.176], [-11.143, 3.195, -10.077], [-2.255, 3.196, -10.074], [-8.903, 4.914, -10.022], [-4.5, 4.913, -10.015], [-13.402, 4.88, -9.937], [-8.919, 0.007, -7.802], [-11.157, 1.47, -7.826], [-4.487, 0.01, -7.799], [-6.704, 1.495, -7.863], [-13.404, 0.032, -7.774], [-2.25, 1.47, -7.826], [-8.936, 4.912, -5.585], [-11.169, 3.188, -5.585], [-4.468, 4.912, -5.585], [-6.702, 3.188, -5.585], [-13.403, 4.912, -5.585], [-2.234, 3.188, -5.585], [-8.936, 0.0, -3.351], [-11.169, 1.464, -3.351], [-4.468, 0.0, -3.351], [-6.702, 1.464, -3.351], [-13.403, 0.0, -3.351], [-2.234, 1.464, -3.351], [-8.936, 4.912, -1.117], [-11.169, 3.188, -1.117], [-4.468, 4.912, -1.117], [-6.702, 3.188, -1.117], [-13.403, 4.912, -1.117], [-2.234, 3.188, -1.117], [-8.936, 0.0, 1.117], [-11.169, 1.464, 1.117], [-4.468, 0.0, 1.117], [-6.702, 1.464, 1.117], [-13.403, 0.0, 1.117], [-2.234, 1.464, 1.117], [-8.936, 4.912, 3.351], [-11.169, 3.188, 3.351], [-4.468, 4.912, 3.351], [-6.702, 3.188, 3.351], [-13.403, 4.912, 3.351], [-2.234, 3.188, 3.351], [-8.936, 0.0, 5.585], [-11.169, 1.464, 5.585], [-4.468, 0.0, 5.585], [-6.702, 1.464, 5.585], [-13.403, 0.0, 5.585], [-2.234, 1.464, 5.585], [-8.932, 4.919, 7.816], [-11.185, 3.213, 7.792], [-4.446, 4.927, 7.831], [-6.674, 3.212, 7.792], [-13.417, 4.928, 7.832], [-2.227, 3.185, 7.807], [-8.932, 0.082, 10.005], [-6.663, 1.445, 9.998], [-11.201, 1.445, 9.996], [-2.23, 1.487, 10.052], [-0.026, 6.336, 10.117], [-4.433, 6.335, 10.116], [-2.227, 3.499, 11.99], [-11.354, 3.375, 11.989], [-6.501, 3.369, 11.995], [-8.927, 4.812, 12.119], [-0.023, 5.135, 12.467], [-4.435, 5.134, 12.468], [-11.728, 1.762, 14.446], [-6.154, 1.756, 14.449], [-2.237, 1.803, 14.541], [-8.951, 5.11, 14.674], [-0.43, 0.059, 16.018], [-0.422, 3.514, 16.012], [-4.05, 0.055, 16.012], [-4.057, 3.513, 16.01], [-7.397, 3.501, 16.139], [-10.501, 3.503, 16.144], [-7.412, 0.13, 16.199], [-10.492, 0.129, 16.201], [-2.243, 1.796, 17.505], [-2.242, 4.978, 17.594], [-12.271, 1.814, 17.717], [-5.62, 1.811, 17.706], [-12.269, 4.988, 17.794], [-5.624, 4.988, 17.782], [-8.949, 1.831, 17.878], [-8.947, 4.986, 17.889], [-0.578, 0.218, 19.217], [-3.907, 0.217, 19.211], [-3.907, 3.39, 19.216], [-0.579, 3.391, 19.224], [-10.638, 0.23, 19.39], [-7.25, 0.229, 19.383], [-10.64, 3.392, 19.398], [-7.248, 3.392, 19.39], [-2.242, 1.805, 20.806], [-12.348, 1.808, 20.921], [-8.941, 1.81, 20.988], [-5.54, 1.808, 20.905], [-2.244, 4.994, 20.812], [-12.335, 4.999, 20.94], [-8.94, 5.002, 21.028], [-5.554, 4.999, 20.926], [-3.862, 0.215, 22.474], [-0.635, 0.214, 22.482], [-10.659, 0.227, 22.534], [-7.216, 0.229, 22.531], [-3.86, 3.398, 22.477], [-0.635, 3.4, 22.49], [-10.662, 3.391, 22.537], [-7.216, 3.389, 22.531], [-2.258, 1.799, 24.219], [-12.343, 1.801, 24.18], [-8.934, 1.806, 24.177], [-5.542, 1.805, 24.193], [-2.259, 5.001, 24.216], [-12.337, 5.001, 24.171], [-8.933, 4.995, 24.156], [-5.548, 4.995, 24.177], [-3.926, 0.209, 25.82], [-0.574, 0.209, 25.799], [-10.616, 0.21, 25.753], [-7.255, 0.208, 25.773], [-3.917, 3.408, 25.812], [-0.575, 3.407, 25.777], [-10.625, 3.408, 25.746], [-7.254, 3.406, 25.762], [-5.59, 5.004, 27.419], [-2.244, 5.007, 27.415], [-12.286, 5.007, 27.383], [-8.947, 5.004, 27.385], [-5.588, 1.805, 27.402], [-2.244, 1.807, 27.391], [-12.287, 1.807, 27.361], [-8.95, 1.805, 27.372]]}, "structure_relaxed_in_r2scan": {"lattice_angstrom": [[0.0, 6.376, 0.0], [-13.403, 0.0, 0.0], [6.138, -0.121, 47.821]], "species": ["Nb", "Nb", "Nb", "Nb", "Nb", "Nb", "Nb", "Nb", "Au", "Au", "Au", "Au", "Au", "Au", "Au", "Au", "Au", "Au", "Au", "Cd", "Cd", "Cd", "Te", "Te", "Te", "Te", "Te", "Te", "Zn", "Zn", "Zn", "Cd", "Cd", "Cd", "Te", "Te", "Te", "Zn", "Te", "Zn", "Te", "Zn", "Te", "Te", "Cd", "Te", "Cd", "Te", "Cd", "Zn", "Te", "Zn", "Te", "Zn", "Te", "Te", "Cd", "Te", "Cd", "Te", "Cd", "Zn", "Te", "Zn", "Te", "Zn", "Te", "Te", "Cd", "Te", "Cd", "Te", "Cd", "Zn", "Te", "Zn", "Te", "Zn", "Te", "Te", "Cd", "Te", "Cd", "Te", "Cd", "Zn", "Te", "Te", "Te", "Zn", "Zn", "Cd", "Cd", "Cd", "Te", "Te", "Te", "Te", "Te", "Te", "Zn", "Au", "Au", "Au", "Au", "Au", "Au", "Au", "Au", "Nb", "Nb", "Nb", "Nb", "Nb", "Nb", "Nb", "Nb", "Nb", "Nb", "Nb", "Nb", "Nb", "Nb", "Nb", "Nb", "Nb", "Nb", "Nb", "Nb", "Nb", "Nb", "Nb", "Nb", "Au", "Au", "Au", "Au", "Au", "Au", "Au", "Au", "Au", "Au", "Au", "Au", "Au", "Au", "Au", "Au", "Nb", "Nb", "Nb", "Nb", "Nb", "Nb", "Nb", "Nb", "Nb", "Nb", "Nb", "Nb", "Nb", "Nb", "Nb", "Nb"], "cartesian_positions_angstrom": [[-6.698, 0.375, -18.91], [-13.409, 3.544, -18.992], [-10.035, 3.49, -18.902], [-3.368, 3.495, -18.947], [-6.695, 3.516, -18.892], [-13.409, 0.268, -18.916], [-10.065, 0.355, -18.848], [-3.334, 0.348, -18.89], [-11.677, 4.943, -17.237], [-1.748, 4.937, -17.255], [-11.83, 2.01, -17.314], [-1.597, 2.012, -17.332], [-8.292, 1.946, -17.19], [-5.083, 1.947, -17.212], [-5.088, 5.127, -17.2], [-8.291, 5.127, -17.185], [-13.425, 0.282, -15.815], [-3.214, 0.464, -15.746], [-10.186, 0.471, -15.744], [-6.684, 2.879, -15.069], [-2.302, 3.041, -14.814], [-11.094, 3.043, -14.808], [-8.877, 4.814, -14.351], [-4.518, 4.813, -14.345], [-13.402, 4.62, -14.072], [-6.697, 1.546, -12.454], [-2.239, 1.447, -12.352], [-11.158, 1.446, -12.352], [-8.887, 0.059, -12.186], [-4.508, 0.056, -12.183], [-13.401, 6.374, -12.109], [-6.699, 3.186, -10.141], [-11.159, 3.193, -10.12], [-2.24, 3.192, -10.12], [-8.922, 4.918, -10.022], [-4.476, 4.918, -10.018], [-13.401, 4.898, -9.929], [-8.929, 0.018, -7.795], [-11.159, 1.488, -7.845], [-4.472, 0.019, -7.794], [-6.7, 1.491, -7.861], [-13.402, 0.041, -7.762], [-2.241, 1.488, -7.845], [-8.936, 4.912, -5.585], [-11.169, 3.188, -5.585], [-4.468, 4.912, -5.585], [-6.702, 3.188, -5.585], [-13.403, 4.912, -5.585], [-2.234, 3.188, -5.585], [-8.936, 0.0, -3.351], [-11.169, 1.464, -3.351], [-4.468, 0.0, -3.351], [-6.702, 1.464, -3.351], [-13.403, 0.0, -3.351], [-2.234, 1.464, -3.351], [-8.936, 4.912, -1.117], [-11.169, 3.188, -1.117], [-4.468, 4.912, -1.117], [-6.702, 3.188, -1.117], [-13.403, 4.912, -1.117], [-2.234, 3.188, -1.117], [-8.936, 0.0, 1.117], [-11.169, 1.464, 1.117], [-4.468, 0.0, 1.117], [-6.702, 1.464, 1.117], [-13.403, 0.0, 1.117], [-2.234, 1.464, 1.117], [-8.936, 4.912, 3.351], [-11.169, 3.188, 3.351], [-4.468, 4.912, 3.351], [-6.702, 3.188, 3.351], [-13.403, 4.912, 3.351], [-2.234, 3.188, 3.351], [-8.936, 0.0, 5.585], [-11.169, 1.464, 5.585], [-4.468, 0.0, 5.585], [-6.702, 1.464, 5.585], [-13.403, 0.0, 5.585], [-2.234, 1.464, 5.585], [-8.936, 4.922, 7.822], [-11.178, 3.206, 7.802], [-4.459, 4.918, 7.812], [-6.693, 3.206, 7.802], [-13.412, 4.918, 7.813], [-2.234, 3.188, 7.81], [-8.936, 0.081, 10.021], [-6.669, 1.444, 10.012], [-11.202, 1.445, 10.012], [-2.234, 1.483, 10.046], [-0.039, 6.329, 10.089], [-4.43, 6.328, 10.089], [-2.235, 3.449, 12.037], [-11.335, 3.379, 12.006], [-6.533, 3.378, 12.006], [-8.934, 4.84, 12.18], [-0.036, 5.116, 12.409], [-4.432, 5.118, 12.409], [-11.825, 1.792, 14.485], [-6.058, 1.792, 14.488], [-2.244, 1.859, 14.635], [-8.937, 5.046, 14.778], [-0.433, 0.098, 16.12], [-0.402, 3.472, 16.143], [-4.052, 0.096, 16.125], [-4.081, 3.471, 16.149], [-7.338, 3.454, 16.219], [-10.539, 3.454, 16.215], [-7.349, 0.163, 16.236], [-10.528, 0.164, 16.23], [-2.239, 1.795, 17.696], [-2.242, 4.974, 17.715], [-12.263, 1.799, 17.849], [-5.621, 1.797, 17.861], [-12.244, 4.994, 17.872], [-5.637, 4.991, 17.883], [-8.944, 1.814, 17.937], [-8.94, 4.991, 17.884], [-0.564, 0.209, 19.302], [-3.918, 0.209, 19.312], [-3.917, 3.387, 19.313], [-0.564, 3.389, 19.306], [-10.616, 0.212, 19.435], [-7.268, 0.212, 19.443], [-10.617, 3.398, 19.436], [-7.266, 3.397, 19.442], [-2.235, 1.797, 20.85], [-12.33, 1.805, 20.927], [-8.944, 1.804, 20.985], [-5.555, 1.804, 20.94], [-2.235, 4.989, 20.828], [-12.331, 4.994, 20.936], [-8.94, 4.995, 21.013], [-5.557, 4.99, 20.948], [-3.863, 0.212, 22.509], [-0.61, 0.209, 22.515], [-10.659, 0.213, 22.557], [-7.229, 0.217, 22.572], [-3.855, 3.393, 22.51], [-0.611, 3.392, 22.52], [-10.662, 3.396, 22.559], [-7.233, 3.39, 22.57], [-2.243, 1.795, 24.244], [-12.331, 1.798, 24.219], [-8.96, 1.8, 24.195], [-5.533, 1.803, 24.213], [-2.245, 5.002, 24.237], [-12.33, 5.0, 24.204], [-8.95, 4.993, 24.184], [-5.537, 4.989, 24.196], [-3.915, 0.199, 25.86], [-0.568, 0.203, 25.852], [-10.619, 0.201, 25.81], [-7.255, 0.202, 25.768], [-3.898, 3.407, 25.844], [-0.572, 3.42, 25.828], [-10.635, 3.405, 25.793], [-7.258, 3.39, 25.758], [-5.573, 4.992, 27.364], [-2.235, 5.0, 27.429], [-12.294, 5.0, 27.402], [-8.956, 4.992, 27.331], [-5.592, 1.796, 27.371], [-2.241, 1.803, 27.389], [-12.289, 1.803, 27.36], [-8.936, 1.796, 27.34]]}}], "notes_on_the_results": {"notes": ["the search could add or remove atoms at the chemical potentials given, as if from a reservoir, and the interface energy includes what that gained; had the two crystals been their only source, with pure elements left over or the alloy's proportions shifted, the same cells would give 1.18 J/m², or less if those elements reacted in turn"]}, "run_times": ["structure search with the learned potential PET-MAD (165 atoms): 832 s on 16 vCPUs (AMD EPYC).", "r²SCAN relaxation in our DFT code (165 atoms): 611 s on 60 vCPUs (AMD EPYC).", "r²SCAN single point in our DFT code (165 atoms): 869 s on 60 vCPUs (Intel Xeon)."]}